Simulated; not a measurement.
{"formula": "YF3", "space_group": "Pnma", "property": "a dopant's or impurity's charge states, levels and formation energy", "of": {"defect": "Si on F's site", "site": ["F", "4c", 0.4773, 0.25, 0.9116]}, "series": ["Guests on F's site in YF3 (Pnma)", "Si on F's site in different crystals"], "results": {"r²SCAN": {"method": {"name": "r²SCAN supercell at one k-point, searched from several starting structures in PBEsol, corrected for its size, and set against HSE06's band edges", "program": "VASP 6.6.1 for the supercells and the alignment of the band edges, and our DFT code for the host's permittivities, gap in HSE06 and competing phases, with our own scripts for the search, the relaxations and the size correction", "known_error": "As it's run here, against 16 measured levels of s and p elements on a site (12 in Si or Ge), this method was 0.09 eV off on average, or 7% of the gap (34% at worst), where guessing mid-gap is 31% off. That passed our mark. It gave no value for 2 more. The tests of the method as it's run here weren't blind: the calculation, and our rules for which values count, were refined after results on those cases had been seen, though nothing was fitted to them. Formation energies were checked only for 8 interstitial 3d metals in Si, and were 0.43 eV (16%) from measured ones on average, and mostly too low.", "formation_energies": "They are VASP's, and aren't shifted to our DFT code's, since no repeat in that code gave one. Only one of the host's elements is set by our DFT code's formation energy of the host. VASP's PAW files here are lighter, and on 247 binary compounds such files' formation energies differed from our DFT code's by 2% on average, but by up to 0.6 eV an ion in oxides."}, "values": {"stable_charges": null, "transition_levels": null, "formation_energy_with_fermi_level_at_valence_band_top_eV": null, "formation_energy_with_fermi_level_in_mid_gap_eV": null}}, "HSE06": {"method": {"name": "HSE06 supercell at one k-point, with the atoms relaxed from where r²SCAN left them after a search in PBEsol, and also from where the other hybrid did, and corrected for its size", "program": "Our DFT code, after the semilocal runs in VASP 6.6.1, with our own scripts for the search, the relaxations and the size correction", "known_error": "As it's run here, against 18 measured levels of s and p elements on a site (13 in Si or Ge), this method was 0.08 eV off on average, or 9% of the gap (36% at worst), and mostly too high, where guessing mid-gap is 32% off. That passed our mark. The tests of the method as it's run here weren't blind: the calculation, and our rules for which values count, were refined after results on those cases had been seen, though nothing was fitted to them."}, "values": {"stable_charges": null, "transition_levels": null}}, "DD-RSH-CAM": {"method": {"name": "DD-RSH-CAM supercell at one k-point, with the atoms relaxed from where r²SCAN left them after a search in PBEsol, and also from where the other hybrid did, and corrected for its size", "program": "Our DFT code, after the semilocal runs in VASP 6.6.1, with our own scripts for the search, the relaxations and the size correction", "known_error": "As it's run here, against 16 measured levels of s and p elements on a site (13 in Si or Ge), this method was 0.10 eV off on average, or 10% of the gap (42% at worst), and mostly too high, where guessing mid-gap is 31% off. That passed our mark. It gave no value for 2 more. The tests of the method as it's run here weren't blind: the calculation, and our rules for which values count, were refined after results on those cases had been seen, though nothing was fitted to them."}, "values": {"stable_charges": null, "transition_levels": null}}}, "explaining_quantities": {"about": "These are for the first supercell, and the charges that came out stable, except those whose energy is only an estimate. Each functional relaxes from the last one's structure, and stops once it's predicted to gain under 8 meV more (16 in r²SCAN, after its first step), so distances may be a few hundredths of an Å off its own minimum, or still the last one's. One k-point can split bonds that should be equal, by as much as 6% for a soft centre in a narrow gap, and so a splitting of that size doesn't show a real distortion. A guest's move off its site may be false too. Orbitals are Kohn–Sham ones at the supercell's one k-point, which misses the band edges, and count from that functional's own valence-band top with no correction for the cell's charge, so they aren't transition levels. The nearest atoms needn't all be bonded.", "host_band_edges_on_r²SCAN's_structure_with_the_mean_potentials_aligned": {"r²SCAN": {"valence_band_top_eV": 0.0, "conduction_band_bottom_eV": 8.68}, "HSE06": {"valence_band_top_eV": -1.09, "conduction_band_bottom_eV": 9.17}}, "r²SCAN": {"moments_and_shares": "within VASP's atomic spheres", "nearest_atoms_of_the_replaced_atom_Å": {"Y": [2.29, 2.3, 2.5], "F": [2.58, 2.58, 2.77, 2.77, 2.77, 2.77, 2.81, 2.81]}, "by_charge": {"+5": {"is_settled": false, "nearest_atoms_Å": {"F": [1.68, 1.68, 1.69, 1.69, 1.69, 1.7, 3.0, 3.04], "Y": [3.21, 3.27, 3.33]}, "guest_off_its_site_Å": 1.84, "largest_move_of_a_host_atom_Å": 2.52, "the_cell's_moment_μB": 0, "highest_filled_orbital": {"eV": 0.1, "percent_on_the_guest": 0}, "lowest_empty_orbital": {"eV": 7.87, "percent_on_the_guest": 1}}, "+3": {"is_settled": false, "nearest_atoms_Å": {"F": [1.76, 1.83, 1.86, 1.93, 1.95, 2.88, 3.18], "Y": [2.98, 3.09, 3.1, 3.25]}, "guest_off_its_site_Å": 1.49, "largest_move_of_a_host_atom_Å": 0.51, "the_cell's_moment_μB": 0, "highest_filled_orbital": {"eV": 2.39, "percent_on_the_guest": 41}, "lowest_empty_orbital": {"eV": 7.3, "percent_on_the_guest": 11}}, "+1": {"is_settled": false, "nearest_atoms_Å": {"F": [1.85, 1.85, 2.71, 2.71, 2.92, 3.04, 3.04, 3.34], "Y": [2.64, 2.67, 3.06]}, "guest_off_its_site_Å": 0.83, "largest_move_of_a_host_atom_Å": 0.52, "the_cell's_moment_μB": 0, "highest_filled_orbital": {"eV": 4.66, "percent_on_the_guest": 35}, "lowest_empty_orbital": {"eV": 7.02, "percent_on_the_guest": 17}}, "0": {"is_settled": false, "nearest_atoms_Å": {"F": [2.0, 2.58, 2.76, 2.89, 2.96, 2.98, 3.0, 3.02], "Y": [2.58, 2.75, 2.79]}, "guest_off_its_site_Å": 0.53, "largest_move_of_a_host_atom_Å": 0.52, "the_cell's_moment_μB": 1, "moment_on_the_guest_μB": 0.26, "highest_filled_orbital": {"eV": 5.15, "percent_on_the_guest": 34}, "lowest_empty_orbital": {"eV": 6.64, "percent_on_the_guest": 34}}, "-1": {"is_settled": false, "nearest_atoms_Å": {"Y": [2.58, 2.62, 2.66], "F": [2.75, 2.76, 2.9, 2.9, 2.95, 2.95, 3.05, 3.06, 3.12]}, "guest_off_its_site_Å": 0.24, "largest_move_of_a_host_atom_Å": 0.38, "the_cell's_moment_μB": 2, "moment_on_the_guest_μB": 0.51, "highest_filled_orbital": {"eV": 5.66, "percent_on_the_guest": 52}, "lowest_empty_orbital": {"eV": 6.88}}, "-2": {"is_settled": false, "nearest_atoms_Å": {"Y": [2.66, 2.71, 2.83, 3.01, 3.07], "F": [2.81, 2.81, 2.83, 2.92, 2.95, 3.02, 3.07]}, "guest_off_its_site_Å": 1.06, "largest_move_of_a_host_atom_Å": 1.06, "the_cell's_moment_μB": 1, "moment_on_the_guest_μB": 0.24, "highest_filled_orbital": {"eV": 5.66}, "lowest_empty_orbital": {"eV": 6.87, "percent_on_the_guest": 29}}, "-3": {"is_settled": false, "nearest_atoms_Å": {"Y": [2.6, 2.71, 2.83, 2.84, 2.99], "F": [2.87, 2.88, 2.95, 2.97, 2.99, 3.03, 3.17]}, "guest_off_its_site_Å": 1.16, "largest_move_of_a_host_atom_Å": 1.08, "the_cell's_moment_μB": 0, "highest_filled_orbital": {"eV": 6.06, "percent_on_the_guest": 31}, "lowest_empty_orbital": {"eV": 8.37, "percent_on_the_guest": 0}}, "-4": {"is_settled": false, "nearest_atoms_Å": {"Y": [2.72, 2.72, 2.75, 2.87, 2.91, 3.13], "F": [2.87, 2.89, 2.9, 3.02, 3.05, 3.08]}, "guest_off_its_site_Å": 1.33, "largest_move_of_a_host_atom_Å": 0.96, "the_cell's_moment_μB": 1, "moment_on_the_guest_μB": -0.01, "highest_filled_orbital": {"eV": 7.05, "percent_on_the_guest": 4}, "lowest_empty_orbital": {"eV": 8.06, "percent_on_the_guest": 0}}, "-5": {"is_settled": false, "nearest_atoms_Å": {"Y": [2.69, 2.7, 2.71, 2.79, 2.9, 3.17], "F": [2.83, 2.86, 2.89, 3.06, 3.08, 3.21]}, "guest_off_its_site_Å": 1.28, "largest_move_of_a_host_atom_Å": 1.03, "the_cell's_moment_μB": 0, "highest_filled_orbital": {"eV": 7.14, "percent_on_the_guest": 2}, "lowest_empty_orbital": {"eV": 8.28, "percent_on_the_guest": 0}}}}, "HSE06": {"moments_and_shares": "Hirshfeld's and Voronoi's, in our DFT code", "nearest_atoms_of_the_replaced_atom_Å": {"Y": [2.29, 2.3, 2.51], "F": [2.58, 2.58, 2.77, 2.77, 2.78, 2.78, 2.81, 2.81]}, "by_charge": {"+5": {"is_settled": false, "nearest_atoms_Å": {"F": [1.67, 1.67, 1.67, 1.68, 1.68, 1.68, 3.01, 3.05], "Y": [3.21, 3.29, 3.34]}, "guest_off_its_site_Å": 1.84, "largest_move_of_a_host_atom_Å": 2.51, "the_cell's_moment_μB": 0, "highest_filled_orbital": {"eV": 0.09, "percent_on_the_guest": 0}, "lowest_empty_orbital": {"eV": 9.49, "percent_on_the_guest": 1}}, "+3": {"is_settled": false, "nearest_atoms_Å": {"F": [1.74, 1.8, 1.84, 1.92, 1.92, 2.89, 3.2], "Y": [3.0, 3.1, 3.1, 3.25]}, "guest_off_its_site_Å": 1.5, "largest_move_of_a_host_atom_Å": 0.51, "the_cell's_moment_μB": 0, "highest_filled_orbital": {"eV": 3.25, "percent_on_the_guest": 52}, "lowest_empty_orbital": {"eV": 8.98, "percent_on_the_guest": 17}}, "+1": {"is_settled": false, "nearest_atoms_Å": {"F": [1.83, 1.83, 2.7, 2.71, 2.9, 3.06, 3.06, 3.35], "Y": [2.65, 2.68, 3.1]}, "guest_off_its_site_Å": 0.86, "largest_move_of_a_host_atom_Å": 0.53, "the_cell's_moment_μB": 0, "highest_filled_orbital": {"eV": 5.5, "percent_on_the_guest": 50}, "lowest_empty_orbital": {"eV": 8.66, "percent_on_the_guest": 31}}, "0": {"is_settled": false, "nearest_atoms_Å": {"F": [1.98, 2.58, 2.77, 2.89, 2.96, 2.97, 3.01, 3.02], "Y": [2.61, 2.75, 2.82]}, "guest_off_its_site_Å": 0.56, "largest_move_of_a_host_atom_Å": 0.56, "the_cell's_moment_μB": 1, "moment_on_the_guest_μB": 0.52, "highest_filled_orbital": {"eV": 5.97, "percent_on_the_guest": 52}, "lowest_empty_orbital": {"eV": 8.1, "percent_on_the_guest": 47}}, "-1": {"is_settled": false, "nearest_atoms_Å": {"Y": [2.59, 2.66, 2.67], "F": [2.75, 2.75, 2.89, 2.89, 2.95, 2.95, 3.06, 3.06, 3.15]}, "guest_off_its_site_Å": 0.27, "largest_move_of_a_host_atom_Å": 0.4, "the_cell's_moment_μB": 2, "moment_on_the_guest_μB": 1.08, "highest_filled_orbital": {"eV": 6.58, "percent_on_the_guest": 58}, "lowest_empty_orbital": {"eV": 8.36, "percent_on_the_guest": 46}}, "-2": {"is_settled": false, "nearest_atoms_Å": {"Y": [2.65, 2.72, 2.85, 2.99, 3.05], "F": [2.79, 2.82, 2.83, 2.9, 2.93, 3.01, 3.08]}, "guest_off_its_site_Å": 1.08, "largest_move_of_a_host_atom_Å": 1.07, "the_cell's_moment_μB": 1, "moment_on_the_guest_μB": 0.5, "highest_filled_orbital": {"eV": 6.44, "percent_on_the_guest": 50}, "lowest_empty_orbital": {"eV": 8.2, "percent_on_the_guest": 44}}, "-3": {"is_settled": false, "nearest_atoms_Å": {"Y": [2.6, 2.7, 2.81, 2.82, 2.97], "F": [2.89, 2.89, 2.96, 2.96, 3.0, 3.03, 3.17]}, "guest_off_its_site_Å": 1.15, "largest_move_of_a_host_atom_Å": 1.09, "the_cell's_moment_μB": 0, "highest_filled_orbital": {"eV": 6.76, "percent_on_the_guest": 48}, "lowest_empty_orbital": {"eV": 9.76, "percent_on_the_guest": 6}}, "-4": {"is_settled": false, "nearest_atoms_Å": {"Y": [2.73, 2.75, 2.75, 2.87, 2.89, 3.0], "F": [2.87, 2.9, 2.92, 3.03, 3.05, 3.06]}, "guest_off_its_site_Å": 1.36, "largest_move_of_a_host_atom_Å": 1.02, "the_cell's_moment_μB": 1, "moment_on_the_guest_μB": 0.04, "highest_filled_orbital": {"eV": 7.81, "percent_on_the_guest": 10}, "lowest_empty_orbital": {"eV": 9.43, "percent_on_the_guest": 7}}, "-5": {"is_settled": false, "nearest_atoms_Å": {"Y": [2.67, 2.68, 2.71, 2.8, 2.9, 3.15], "F": [2.82, 2.86, 2.89, 3.07, 3.08, 3.22]}, "guest_off_its_site_Å": 1.26, "largest_move_of_a_host_atom_Å": 1.02, "the_cell's_moment_μB": 0, "highest_filled_orbital": {"eV": 7.96, "percent_on_the_guest": 7}, "lowest_empty_orbital": {"eV": 9.69, "percent_on_the_guest": 7}}}}, "DD-RSH-CAM": {"moments_and_shares": "Hirshfeld's and Voronoi's, in our DFT code", "nearest_atoms_of_the_replaced_atom_Å": {"Y": [2.27, 2.28, 2.55], "F": [2.57, 2.57, 2.75, 2.75, 2.79, 2.79, 2.81, 2.81]}, "by_charge": {"+5": {"is_settled": false, "nearest_atoms_Å": {"F": [1.64, 1.65, 1.65, 1.65, 1.65, 1.66, 3.02, 3.06], "Y": [3.21, 3.29, 3.34]}, "guest_off_its_site_Å": 1.85, "largest_move_of_a_host_atom_Å": 2.48, "the_cell's_moment_μB": 0, "highest_filled_orbital": {"eV": 0.02, "percent_on_the_guest": 0}, "lowest_empty_orbital": {"eV": 12.9, "percent_on_the_guest": 1}}, "+3": {"is_settled": false, "nearest_atoms_Å": {"F": [1.72, 1.76, 1.78, 1.88, 1.89, 2.91, 3.21], "Y": [3.01, 3.1, 3.11, 3.24]}, "guest_off_its_site_Å": 1.53, "largest_move_of_a_host_atom_Å": 0.56, "the_cell's_moment_μB": 0, "highest_filled_orbital": {"eV": 4.79, "percent_on_the_guest": 54}, "lowest_empty_orbital": {"eV": 12.56, "percent_on_the_guest": 14}}, "+1": {"is_settled": false, "nearest_atoms_Å": {"F": [1.79, 1.79, 2.73, 2.73, 2.91, 3.08, 3.08, 3.4], "Y": [2.68, 2.68, 3.13]}, "guest_off_its_site_Å": 0.92, "largest_move_of_a_host_atom_Å": 0.53, "the_cell's_moment_μB": 0, "highest_filled_orbital": {"eV": 6.88, "percent_on_the_guest": 52}, "lowest_empty_orbital": {"eV": 12.04, "percent_on_the_guest": 29}}, "0": {"is_settled": false, "nearest_atoms_Å": {"F": [1.85, 2.59, 2.83, 2.86, 3.01, 3.02, 3.06, 3.07], "Y": [2.64, 2.8, 2.86]}, "guest_off_its_site_Å": 0.65, "largest_move_of_a_host_atom_Å": 0.67, "the_cell's_moment_μB": 1, "moment_on_the_guest_μB": 0.53, "highest_filled_orbital": {"eV": 7.35, "percent_on_the_guest": 53}, "lowest_empty_orbital": {"eV": 11.49, "percent_on_the_guest": 47}}, "-1": {"is_settled": false, "nearest_atoms_Å": {"Y": [2.6, 2.68, 2.69], "F": [2.78, 2.78, 2.91, 2.91, 2.96, 2.96, 3.07, 3.07, 3.17]}, "guest_off_its_site_Å": 0.29, "largest_move_of_a_host_atom_Å": 0.43, "the_cell's_moment_μB": 2, "moment_on_the_guest_μB": 1.11, "highest_filled_orbital": {"eV": 7.96, "percent_on_the_guest": 60}, "lowest_empty_orbital": {"eV": 11.68, "percent_on_the_guest": 47}}, "-2": {"is_settled": false, "nearest_atoms_Å": {"Y": [2.67, 2.76, 2.87, 3.0, 3.06], "F": [2.81, 2.84, 2.86, 2.94, 2.98, 3.0, 3.12]}, "guest_off_its_site_Å": 1.1, "largest_move_of_a_host_atom_Å": 1.17, "the_cell's_moment_μB": 1, "moment_on_the_guest_μB": 0.52, "highest_filled_orbital": {"eV": 7.92, "percent_on_the_guest": 52}, "lowest_empty_orbital": {"eV": 11.46, "percent_on_the_guest": 44}}, "-3": {"is_settled": false, "nearest_atoms_Å": {"Y": [2.62, 2.75, 2.84, 2.85, 2.97], "F": [2.9, 2.93, 2.98, 2.99, 3.03, 3.04, 3.2]}, "guest_off_its_site_Å": 1.16, "largest_move_of_a_host_atom_Å": 1.18, "the_cell's_moment_μB": 0, "highest_filled_orbital": {"eV": 8.32, "percent_on_the_guest": 50}, "lowest_empty_orbital": {"eV": 13.16, "percent_on_the_guest": 7}}, "-4": {"is_settled": false, "nearest_atoms_Å": {"Y": [2.77, 2.77, 2.79, 2.9, 2.91, 2.98], "F": [2.91, 2.94, 2.97, 3.05, 3.07, 3.1]}, "guest_off_its_site_Å": 1.36, "largest_move_of_a_host_atom_Å": 1.13, "the_cell's_moment_μB": 1, "moment_on_the_guest_μB": 0.04, "highest_filled_orbital": {"eV": 9.37, "percent_on_the_guest": 12}, "lowest_empty_orbital": {"eV": 12.79, "percent_on_the_guest": 8}}, "-5": {"is_settled": false, "nearest_atoms_Å": {"Y": [2.72, 2.74, 2.79, 2.88, 2.88, 3.07], "F": [2.89, 2.92, 2.97, 3.08, 3.13, 3.18]}, "guest_off_its_site_Å": 1.35, "largest_move_of_a_host_atom_Å": 1.12, "the_cell's_moment_μB": 0, "highest_filled_orbital": {"eV": 9.55, "percent_on_the_guest": 7}, "lowest_empty_orbital": {"eV": 13.09, "percent_on_the_guest": 10}}}}}, "structure": {"host": {"relaxed_in": "r²SCAN", "relaxed_by": "our DFT code", "cell": {"a": 6.373, "b": 6.861, "c": 4.377}, "sites": [["Y", "4c", 0.1311, 0.25, 0.0619], ["F", "4c", 0.4773, 0.25, 0.9116], ["F", "8d", 0.1653, 0.5632, 0.8795]], "starting_structure": "a measured one from the Crystallography Open Database"}, "defect_in_r²SCAN": {"supercell_vectors_Å": [[6.373, -6.861, 4.377], [-6.373, -6.861, -4.377], [6.373, 0.0, -8.753]], "the_16_nearest_atoms_from_the_guest_by_charge_Å": {"+5, not settled": [["F", 1.4, -0.66, 0.64], ["F", -0.43, -1.51, -0.61], ["F", 0.45, 1.5, 0.63], ["F", -0.94, -0.34, 1.36], ["F", -1.37, 0.76, -0.64], ["F", 0.93, 0.31, -1.39], ["F", -0.9, -0.44, -2.82], ["F", 0.92, 0.26, 2.89], ["Y", 2.5, 1.96, -0.45], ["Y", -2.45, -2.12, 0.47], ["Y", -0.75, 1.77, 2.72], ["Y", 0.83, -1.91, -2.66], ["F", 0.83, 2.79, -1.74], ["Y", -1.07, 1.79, -2.7], ["F", -0.8, -2.89, 1.73], ["Y", 1.18, -2.01, 2.58]], "+3, not settled": [["F", 0.21, 1.64, 0.61], ["F", 0.86, 0.73, -1.44], ["F", -1.69, 0.66, -0.43], ["F", 1.82, -0.11, 0.64], ["F", -0.9, -0.17, 1.72], ["F", -1.01, -0.14, -2.69], ["Y", -2.42, -1.67, 0.49], ["Y", 0.8, -1.57, -2.54], ["Y", 1.02, -1.61, 2.44], ["F", 1.04, 0.62, 2.94], ["Y", -1.03, 2.13, -2.22], ["Y", 2.45, 2.16, -0.22], ["F", -0.88, -2.71, 1.75], ["F", 2.1, -2.68, 0.72], ["Y", -0.8, 2.03, 2.78], ["F", 0.89, 3.22, -1.5]], "+1, not settled": [["F", 1.27, 1.17, 0.65], ["F", 1.27, -1.18, 0.65], ["Y", 0.15, 0.0, -2.64], ["Y", 0.22, 0.0, 2.66], ["F", 0.38, 2.2, -1.53], ["F", 0.38, -2.21, -1.53], ["F", 2.39, 0.0, -1.68], ["F", -1.75, -1.29, 2.13], ["F", -1.75, 1.28, 2.13], ["Y", -2.98, 0.0, 0.69], ["F", -1.74, 1.28, -2.55], ["F", -1.74, -1.29, -2.55], ["F", -2.71, 2.09, -0.26], ["F", -2.71, -2.1, -0.26], ["Y", 3.42, 0.0, 0.43], ["F", -0.5, 3.39, 0.64]], "0, not settled": [["F", 0.61, 1.68, -0.91], ["F", 2.06, 1.02, 1.15], ["Y", 0.55, -0.55, -2.46], ["Y", 0.7, -0.31, 2.64], ["F", 1.94, -1.66, 1.06], ["Y", -2.63, -0.3, 0.88], ["F", -1.3, 0.96, -2.4], ["F", -1.24, -1.6, 2.16], ["F", -1.44, 0.96, 2.43], ["F", -2.38, 1.82, -0.02], ["F", 0.82, -2.58, -1.34], ["F", 2.83, -0.37, -1.47], ["F", -1.39, -1.7, -2.39], ["F", -0.1, 3.12, 0.97], ["F", -2.35, -2.45, -0.03], ["Y", -1.16, 3.08, -1.5]], "-1, not settled": [["Y", 0.75, 0.0, -2.47], ["Y", -2.49, 0.0, 0.82], ["Y", 0.82, 0.0, 2.53], ["F", 2.18, -1.34, 1.01], ["F", 2.18, 1.34, 1.02], ["F", 1.05, -2.27, -1.47], ["F", 1.05, 2.27, -1.47], ["F", -1.28, -1.29, 2.32], ["F", -1.28, 1.29, 2.32], ["F", -1.17, -1.33, -2.49], ["F", -1.17, 1.33, -2.49], ["F", -2.26, -2.15, -0.1], ["F", -2.26, 2.15, -0.1], ["F", 3.0, 0.0, -1.58], ["F", 0.05, -3.39, 0.76], ["F", 0.05, 3.39, 0.76]], "-2, not settled": [["Y", 0.47, -1.06, -2.39], ["Y", 0.66, -0.91, 2.47], ["F", -2.53, 1.21, -0.18], ["F", 2.38, 0.42, 1.45], ["F", -1.54, 0.34, 2.35], ["Y", -2.57, -0.94, 0.71], ["F", -0.19, 2.73, 1.02], ["F", 1.05, 1.76, -2.12], ["Y", 1.88, 2.34, 0.21], ["F", -1.39, 0.37, -2.65], ["F", 1.89, -2.22, 0.96], ["Y", -1.12, 2.37, -1.6], ["F", -1.28, -2.23, 2.1], ["F", 2.78, -0.95, -1.6], ["F", 0.71, -3.11, -1.31], ["F", 0.72, 1.26, 3.18]], "-3, not settled": [["Y", 0.44, -1.12, -2.3], ["Y", 0.58, -0.94, 2.48], ["Y", 1.74, 2.22, 0.26], ["Y", -2.59, -0.94, 0.71], ["F", 0.96, 1.71, -2.09], ["F", 2.35, 0.4, 1.62], ["F", -2.7, 1.16, -0.16], ["F", -1.64, 0.26, 2.46], ["F", -0.28, 2.76, 1.1], ["Y", -1.22, 2.26, -1.53], ["F", -1.46, 0.29, -2.63], ["F", 1.83, -2.36, 1.07], ["F", -1.36, -2.28, 2.13], ["F", 2.79, -1.06, -1.66], ["F", 0.62, 1.22, 3.23], ["F", 0.66, -3.21, -1.29]], "-4, not settled": [["Y", 0.84, -1.29, 2.24], ["Y", -2.42, -1.15, 0.49], ["Y", 0.79, -1.19, -2.35], ["F", 2.57, 0.1, 1.26], ["Y", -0.99, 2.03, -1.77], ["F", 1.2, 1.23, -2.32], ["F", 0.15, 2.82, 0.67], ["Y", 2.1, 2.01, -0.1], ["F", -1.37, -0.45, 2.66], ["F", -2.8, 0.74, -0.96], ["F", -1.11, 0.07, -2.87], ["Y", -1.08, 1.85, 2.28], ["F", 0.88, 0.85, 3.07], ["F", 2.05, -2.52, 0.73], ["F", -1.02, -2.67, 1.78], ["F", 3.0, -1.18, -1.69]], "-5, not settled": [["Y", 0.74, -1.14, -2.32], ["Y", -2.46, -0.99, 0.49], ["Y", 0.77, -1.24, 2.28], ["Y", -1.06, 2.03, -1.6], ["F", 2.51, 0.19, 1.29], ["F", 1.16, 1.29, -2.27], ["F", 0.02, 2.82, 0.6], ["Y", 2.04, 2.06, -0.08], ["F", -1.43, -0.39, 2.67], ["F", -1.14, 0.11, -2.87], ["Y", -1.2, 1.88, 2.25], ["F", -2.93, 0.7, -1.1], ["F", 2.01, -2.48, 0.76], ["F", 0.8, 0.91, 3.07], ["F", -1.06, -2.62, 1.83], ["F", 2.99, -1.12, -1.73]]}}}, "notes": {"on all the methods": ["Charges from +5 to −5 were calculated, in a supercell of 96 atoms whose images lie 10.3 Å apart. There, at one mean-value k-point, away from Γ, VASP relaxed 181 defect structures with PBEsol, and then, with r²SCAN, the best at each charge that the defect held. A relaxation stops, often at its first step in the second functional, once it is predicted to gain under 4 meV more in the first or 8 meV in the second (16 after its first step), and that gain is counted. One that runs out of steps may have up to 50 meV left. The size correction (after Kumagai and Oba) uses a static permittivity of 9.2 to 14.2 by axis. Each of two sites of F had its own search through the charges. The numbers here are for the site F1, on which the defect costs least in PBEsol at a charge of −3.", "The levels on the other site are only for information, and are from r²SCAN's energies, counted from HSE06's valence-band top. On F2 it costs 0.16 eV less in mid-gap, and has (+5/+3) at 4.93 eV; (+3/+1) at 6.21 eV; (+1/−1) at 7.19 eV; (−1/−2) at 7.40 eV; (−2/−3) at 8.27 eV; (−3/−4) at 9.92 eV.", "Only the nearest neighbours are listed, so longer bonds may be left out.", "An element's sites are numbered in the order in which the structure lists them.", "Every value leaves out spin–orbit coupling, which in r²SCAN hardly changes the host's gap.", "The host was relaxed with its symmetry kept. On a coarser k-mesh that both codes took, VASP's gap with the supercell's PAW files differs from our DFT code's in HSE06 by −0.010 eV (−0.1%), and in DD-RSH-CAM by −0.026 eV (−0.2%).", "DD-RSH-CAM's share of exact exchange comes from the electronic permittivity in r²SCAN, and wasn't made self-consistent. Fitted to the screening in the random-phase approximation on r²SCAN's bands, its inverse range is 1.52 Å⁻¹.", "The search can miss a lower structure. In the quickest 59 settled defects of a random sample, twelve further random starting structures at each charge that they held lowered the least energy at some Fermi level by over 0.1 eV in 8, in r²SCAN's first supercell, and by up to 1.3 eV (26% of that gap). This record's search had no such random structures.", "To scale any error here, 0.1 eV is 0.98% of this crystal's gap in HSE06. The tests and other runs of ours that the methods' notes cite mostly used earlier builds of the programs."], "on r²SCAN": ["The band edges are HSE06's, by our DFT code, 10.3 eV apart, with the top placed by VASP. Aligned by the mean electrostatic potential, HSE06's valence-band top lies 1.09 eV below r²SCAN's, and its conduction-band bottom 0.48 eV above r²SCAN's, whose gap is 8.68 eV with the supercell's settings. Unless it is said below, a deep level stays put while those edges move, so its depth changes by that edge's shift.", "The defect's levels aren't settled, since at a charge of +3 a run didn't finish or didn't settle.", "The study goes on without counting those runs of the defect, so none of the numbers below is settled. As the Fermi level rises through the gap, the defect's charge goes from +5 to +3, then +1, then 0, then −1, then −2, then −3, then −4, then −5. (+5/+3) lies 5.18 eV above the valence-band top and 5.07 eV below the conduction-band bottom. It takes more than one electron at once (negative U), and there the charge +4 lies 1.24 eV higher. (+3/+1) lies 5.96 eV above the valence-band top and 4.30 eV below the conduction-band bottom. It takes more than one electron at once (negative U), and there the charge +2 lies 0.20 eV higher. (+1/0) lies 6.87 eV above the valence-band top and 3.39 eV below the conduction-band bottom. (0/−1) lies 7.18 eV above the valence-band top and 3.07 eV below the conduction-band bottom. (−1/−2) lies 7.76 eV above the valence-band top and 2.49 eV below the conduction-band bottom. (−2/−3) lies 8.16 eV above the valence-band top and 2.09 eV below the conduction-band bottom. (−3/−4) lies 9.64 eV above the valence-band top and 0.62 eV below the conduction-band bottom. (−4/−5) lies 9.87 eV above the valence-band top and 0.39 eV below the conduction-band bottom.", "At a charge of −3, it has 5 Y at 2.60 to 2.99 Å and 7 F at 2.87 to 3.17 Å, where F had 3 Y at 2.29 to 2.50 Å and 8 F at 2.58 to 2.93 Å (of which 2 F are now 3.40 to 3.52 Å away), and lies 1.2 Å off the site, and 2 F atoms have moved 0.9 to 1.1 Å away from the defect's site. At a charge of −2, with one unpaired electron and 59% of the atoms' spin on one Si and one Y, it has 5 Y at 2.66 to 3.07 Å and 7 F at 2.81 to 3.07 Å, where F had 3 Y at 2.29 to 2.50 Å and 8 F at 2.58 to 2.93 Å (of which 2 F are now 3.32 to 3.45 Å away), and lies 1.1 Å off the site, and one F atom has moved 1.1 Å away from the defect's site. At a charge of −4, with one unpaired electron and 64% of the atoms' spin on two Y, it has 6 Y at 2.72 to 3.13 Å and 7 F at 2.87 to 3.30 Å, where F had 3 Y at 2.29 to 2.50 Å and 8 F at 2.58 to 2.93 Å (of which 3 F are now 3.33 to 3.81 Å away), and lies 1.3 Å off the site, and 4 F atoms have moved 0.8 to 1.0 Å off their sites. At a charge of −1, with two unpaired electrons and 70% of the atoms' spin on one Si and one Y, it has 3 Y at 2.58 to 2.66 Å and 10 F at 2.75 to 3.12 Å, where F had 3 Y at 2.29 to 2.50 Å and 10 F at 2.58 to 2.93 Å. At a charge of −5, it has 6 Y at 2.69 to 3.17 Å and 6 F at 2.83 to 3.21 Å, where F had 3 Y at 2.29 to 2.50 Å and 8 F at 2.58 to 2.93 Å (of which 3 F are now 3.28 to 3.76 Å away), and lies 1.3 Å off the site, and 4 F atoms have moved 0.8 to 1.0 Å off their sites.", "Formation energy, not settled: 2.84 eV with the Fermi level in mid-gap (−22.80 eV at the valence-band top and −2.31 eV at the conduction-band bottom), under the conditions of growth that favour the defect most, with chemical potentials, counted from the elements at 0 K, of 0.00 eV for Si and −5.34 eV for F, in equilibrium with elemental Si and solid Y₃Si₅ from our own calculations. Where the energy is below zero, the defect would form until it had moved the Fermi level.", "At a charge of +1 the defect can capture a hole from the valence-band top, which frees 5.76 eV. Its luminescence isn't settled, since its levels aren't, so these numbers are only for information. The atoms then move, by 10.9 amu^½ Å in mass-weighted distance, and give 1.52 eV to phonons, so the emission peaks at 4.24 eV. Of that relaxation, 0.59 eV is the correction for the cell's size, mostly for the ions' polarisation beyond it. The motion and its forces are only those within the cell. By the forces that set off that motion, the phonons' mean energy is 50 meV, and so the Huang–Rhys factor is 30. That makes the band 0.65 eV wide at half its height in the cold, and 0.75 eV at 300 K. The two states' parabolas cross 3.0 eV up, which is the classical barrier to capture without light. Any error in HSE06's gap passes into these energies. This capture is at the level (+2/+1), 5.76 eV above the valence-band top and 4.50 eV below the conduction-band bottom. That isn't among the levels above, since the state at a charge of +2 misses being stable by 0.20 eV where it comes nearest. In that state, with one unpaired electron and 68% of the atoms' spin on one Si and one Y, it has 4 F at 1.77 to 2.37 Å, where F had 3 Y at 2.29 to 2.50 Å and 6 F at 2.58 to 2.77 Å (of which 3 Y are now 2.80 to 3.17 Å away and 3 F are now 2.98 to 3.85 Å away), and lies 1.4 Å off the site.", "At a charge of +3 at least one starting structure didn't settle, or moved atoms too far out for this cell, and is left out. At a charge of +5 the correction for the cell's size is 4.2 eV. It takes the charge as a point, and hasn't been tested here at so high a charge, so what rests on that state is less sure than usual. The search stops at a charge of −5, though the defect may have room for more electrons. So a level may be missing, and the formation energy too high where the Fermi level is high.", "The chemical potentials rest on energies at 0 K in r²SCAN, by our DFT code, of the elements, the host and any competing phases, each relaxed within its symmetry and searched for lower magnetic states in small cells. Those phases were picked from lists of known and predicted crystals by earlier calculations and learned potentials' estimates, so one may have been missed. Unmeasured cells that seem to be only the host with a little of the guest weren't counted.", "The potentials depend on a compound of which our lists have no measured structure. If it isn't really so stable, the defect would usually cost less."], "on HSE06": ["The defect's levels aren't settled, since at a charge of +3 a run didn't finish or didn't settle. The study goes on without counting those runs of the defect, so none of the numbers below is settled.", "Our DFT code then relaxed the perfect cell and 14 of the defect's structures in HSE06, on the same lattice. The perfect cell's atoms moved by up to 0.01 Å, which gained 0.02 eV, and the defect's structures were given the same moves beforehand. The valence-band top and the gap of 10.23 eV are HSE06's by our DFT code for the crystal's own cell, whose atoms were relaxed likewise, but on a k-mesh and with its symmetry kept. That narrowed the gap by 0.03 eV.", "At each structure's end our DFT code searched for a lower electronic state, with the net spin free. The atoms were held in that search, so it can miss a state that is lower only once they have moved. For the states that count it found none more than 0.03 eV lower.", "At a charge of −5 the defect was also relaxed from the structure and spin that it has in DD-RSH-CAM, which gave no clearly lower state that it holds tightly. At a charge of 0 the defect was also relaxed from the structure and spin that it has in DD-RSH-CAM, which gave no clearly lower state that it holds tightly.", "As the Fermi level rises through the gap, the defect's charge goes from +5 to +3, then +1, then 0, then −1, then −2, then −3, then −4, then −5. (+5/+3) lies 5.41 eV above the valence-band top and 4.81 eV below the conduction-band bottom. It takes more than one electron at once (negative U), and there the charge +4 lies 1.39 eV higher. (+3/+1) lies 6.10 eV above the valence-band top and 4.13 eV below the conduction-band bottom. It takes more than one electron at once (negative U), and there the charge +2 lies 0.23 eV higher. (+1/0) lies 6.99 eV above the valence-band top and 3.24 eV below the conduction-band bottom. (0/−1) lies 7.35 eV above the valence-band top and 2.87 eV below the conduction-band bottom. (−1/−2) lies 7.77 eV above the valence-band top and 2.45 eV below the conduction-band bottom. (−2/−3) lies 8.13 eV above the valence-band top and 2.09 eV below the conduction-band bottom. (−3/−4) lies 9.74 eV above the valence-band top and 0.49 eV below the conduction-band bottom. (−4/−5) lies 9.97 eV above the valence-band top and 0.26 eV below the conduction-band bottom.", "Counting from the valence-band top, the study from r²SCAN's energies, in HSE06's gap of 10.26 eV on r²SCAN's structure, has (+5/+3) at 5.18 eV; (+3/+1) at 5.96 eV; (+1/0) at 6.87 eV; (0/−1) at 7.18 eV; (−1/−2) at 7.76 eV; (−2/−3) at 8.16 eV; (−3/−4) at 9.64 eV; (−4/−5) at 9.87 eV.", "At a charge of −3, it has 5 Y at 2.60 to 2.97 Å and 7 F at 2.89 to 3.17 Å, where F had 3 Y at 2.29 to 2.51 Å and 8 F at 2.58 to 2.93 Å (of which 2 F are now 3.38 to 3.51 Å away), and lies 1.1 Å off the site, and 2 F atoms have moved 0.9 to 1.1 Å away from the defect's site. At a charge of −4, with one unpaired electron and 58% of the atoms' spin on two Y, it has 6 Y at 2.73 to 3.00 Å and 7 F at 2.87 to 3.31 Å, where F had 3 Y at 2.29 to 2.51 Å and 8 F at 2.58 to 2.93 Å (of which 3 F are now 3.37 to 3.84 Å away), and lies 1.4 Å off the site, and 4 F atoms have moved 0.8 to 1.0 Å off their sites. At a charge of −2, with one unpaired electron and 50% of the atoms' spin on one Si, it has 5 Y at 2.65 to 3.05 Å and 7 F at 2.79 to 3.08 Å, where F had 3 Y at 2.29 to 2.51 Å and 8 F at 2.58 to 2.93 Å (of which 2 F are now 3.33 to 3.46 Å away), and lies 1.1 Å off the site, and one F atom has moved 1.1 Å away from the defect's site. At a charge of −5, it has 6 Y at 2.67 to 3.15 Å and 6 F at 2.82 to 3.22 Å, where F had 3 Y at 2.29 to 2.51 Å and 8 F at 2.58 to 2.93 Å (of which 3 F are now 3.28 to 3.74 Å away), and lies 1.3 Å off the site, and 3 F atoms have moved 1.0 Å off their sites. At a charge of −1, with two unpaired electrons and 54% of the atoms' spin on one Si, it has 3 Y at 2.59 to 2.67 Å and 10 F at 2.75 to 3.15 Å, where F had 3 Y at 2.29 to 2.51 Å and 10 F at 2.58 to 2.93 Å, and lies 0.3 Å off the site.", "The defect's own relaxation in HSE06 gained 0.04 eV at +5, 0.03 eV at +4, 0.04 eV at +3, 0.04 eV at +2, 0.03 eV at +1, 0.03 eV at 0, 0.02 eV at −1, 0.02 eV at −2, 0.03 eV at −3, 0.08 eV at −4 and 0.05 eV at −5.", "At a charge of +1 the defect can capture a hole from the valence-band top, which frees 5.87 eV. Its luminescence isn't settled, since its levels aren't, so these numbers are only for information. The atoms then move, by 11.3 amu^½ Å in mass-weighted distance, and give 1.55 eV to phonons, so the emission peaks at 4.32 eV. Of that relaxation, 0.62 eV is the correction for the cell's size, mostly for the ions' polarisation beyond it. The motion and its forces are only those within the cell. By the forces that set off that motion, the phonons' mean energy is 49 meV, and so the Huang–Rhys factor is 32. That makes the band 0.65 eV wide at half its height in the cold, and 0.75 eV at 300 K. The two states' parabolas cross 3.0 eV up, which is the classical barrier to capture without light. Any error in HSE06's gap passes into these energies. This capture is at the level (+2/+1), 5.87 eV above the valence-band top and 4.36 eV below the conduction-band bottom. That isn't among the levels above, since the state at a charge of +2 misses being stable by 0.23 eV where it comes nearest. In that state, with one unpaired electron and 46% of the atoms' spin on one Si, it has 4 F at 1.75 to 2.38 Å, where F had 3 Y at 2.29 to 2.51 Å and 6 F at 2.58 to 2.78 Å (of which 3 Y are now 2.79 to 3.20 Å away and 3 F are now 2.97 to 3.87 Å away), and lies 1.4 Å off the site.", "At a charge of +3 at least one starting structure didn't settle, or moved atoms too far out for this cell, and is left out. That near the conduction-band bottom, and at so high a charge, (−4/−5) may not lie in the gap at all, given the error of the correction for the cell's size. At a charge of +5 the correction for the cell's size is 3.5 eV. It takes the charge as a point, and hasn't been tested here at so high a charge, so what rests on that state is less sure than usual. The search stops at a charge of −5, though the defect may have room for more electrons. So a level may be missing where the Fermi level is high."], "on DD-RSH-CAM": ["The defect's levels aren't settled, since at a charge of +3 a run didn't finish or didn't settle. The study goes on without counting those runs of the defect, so none of the numbers below is settled.", "Our DFT code then relaxed the perfect cell and 14 of the defect's structures in DD-RSH-CAM, on the same lattice. The perfect cell's atoms moved by up to 0.03 Å, which gained 0.12 eV, and the defect's structures were given the same moves beforehand. The valence-band top and the gap of 13.52 eV are DD-RSH-CAM's by our DFT code for the crystal's own cell, whose atoms were relaxed likewise, but on a k-mesh and with its symmetry kept. That narrowed the gap by 0.08 eV. DD-RSH-CAM's share of exact exchange falls from 100% at short range to 39% at long range, which is the inverse of the crystal's electronic permittivity, and is half way between at 0.3 Å.", "At each structure's end our DFT code searched for a lower electronic state, with the net spin free. The atoms were held in that search, so it can miss a state that is lower only once they have moved. For the states that count it found none more than 0.03 eV lower.", "At a charge of −5 the defect was also relaxed from the structure and spin that it has in HSE06, which gave no clearly lower state that it holds tightly. At a charge of 0 the defect was also relaxed from the structure and spin that it has in HSE06, which gave no clearly lower state that it holds tightly.", "As the Fermi level rises through the gap, the defect's charge goes from +5 to +3, then +1, then 0, then −1, then −2, then −3, then −4, then −5. (+5/+3) lies 8.12 eV above the valence-band top and 5.39 eV below the conduction-band bottom. It takes more than one electron at once (negative U), and there the charge +4 lies 1.45 eV higher. (+3/+1) lies 8.59 eV above the valence-band top and 4.92 eV below the conduction-band bottom. It takes more than one electron at once (negative U), and there the charge +2 lies 0.27 eV higher. (+1/0) lies 9.28 eV above the valence-band top and 4.23 eV below the conduction-band bottom. (0/−1) lies 9.77 eV above the valence-band top and 3.75 eV below the conduction-band bottom. (−1/−2) lies 10.08 eV above the valence-band top and 3.44 eV below the conduction-band bottom. (−2/−3) lies 10.56 eV above the valence-band top and 2.96 eV below the conduction-band bottom. (−3/−4) lies 12.25 eV above the valence-band top and 1.26 eV below the conduction-band bottom. (−4/−5) lies 12.44 eV above the valence-band top and 1.08 eV below the conduction-band bottom.", "Counting from the valence-band top, the study from r²SCAN's energies, in HSE06's gap of 10.3 eV, has (+5/+3) at 5.18 eV; (+3/+1) at 5.96 eV; (+1/0) at 6.87 eV; (0/−1) at 7.18 eV; (−1/−2) at 7.76 eV; (−2/−3) at 8.16 eV; (−3/−4) at 9.64 eV; (−4/−5) at 9.87 eV. That puts (+5/+3) 5.07 eV, (+3/+1) 4.30 eV, (+1/0) 3.39 eV, (0/−1) 3.07 eV, (−1/−2) 2.49 eV, (−2/−3) 2.09 eV, (−3/−4) 0.62 eV and (−4/−5) 0.39 eV below HSE06's conduction-band bottom.", "At a charge of −3, it has 5 Y at 2.62 to 2.97 Å and 7 F at 2.90 to 3.20 Å, where F had 3 Y at 2.27 to 2.55 Å and 8 F at 2.56 to 2.94 Å (of which 2 F are now 3.40 to 3.52 Å away), and lies 1.2 Å off the site, and one F atom has moved 1.2 Å away from the defect's site. At a charge of −4, with one unpaired electron and 63% of the atoms' spin on two Y, it has 6 Y at 2.77 to 2.98 Å and 7 F at 2.91 to 3.35 Å, where F had 3 Y at 2.27 to 2.55 Å and 7 F at 2.56 to 2.94 Å (of which 2 F are now 3.40 to 3.83 Å away), and lies 1.4 Å off the site, and 2 F atoms have moved 1.0 to 1.1 Å away from the defect's site. At a charge of −2, with one unpaired electron and 52% of the atoms' spin on one Si, it has 5 Y at 2.67 to 3.06 Å and 7 F at 2.81 to 3.12 Å, where F had 3 Y at 2.27 to 2.55 Å and 8 F at 2.56 to 2.94 Å (of which 2 F are now 3.36 to 3.48 Å away), and lies 1.1 Å off the site, and one F atom has moved 1.2 Å away from the defect's site. At a charge of −5, it has 6 Y at 2.72 to 3.07 Å and 6 F at 2.89 to 3.18 Å, where F had 3 Y at 2.27 to 2.55 Å and 7 F at 2.56 to 2.94 Å (of which 2 F are now 3.43 to 3.81 Å away), and lies 1.3 Å off the site, and 3 F atoms have moved 1.0 to 1.1 Å off their sites. At a charge of −1, with two unpaired electrons and 56% of the atoms' spin on one Si, it has 3 Y at 2.60 to 2.69 Å and 10 F at 2.78 to 3.17 Å, where F had 3 Y at 2.27 to 2.55 Å and 10 F at 2.56 to 2.94 Å, and lies 0.3 Å off the site.", "The defect's own relaxation in DD-RSH-CAM gained 0.34 eV at +5, 0.28 eV at +4, 0.23 eV at +3, 0.15 eV at +2, 0.19 eV at +1, 0.16 eV at 0, 0.10 eV at −1, 0.12 eV at −2, 0.17 eV at −3, 0.30 eV at −4 and 0.40 eV at −5.", "At a charge of +1 the defect can capture a hole from the valence-band top, which frees 8.33 eV. Its luminescence isn't settled, since its levels aren't, so these numbers are only for information. The atoms then rearrange, by 12.0 amu^½ Å in mass-weighted distance, and give 1.73 eV to phonons, so the emission peaks at 6.60 eV. Of that relaxation, 0.66 eV is the correction for the cell's size, mostly for the ions' polarisation beyond it. The motion and its forces are only those within the cell. An atom moves by 1.5 Å or more, even to the nearest copy of the final structure. By the forces that set off that motion, the phonons' mean energy is 51 meV, and so the Huang–Rhys factor is 34. That makes the band 0.70 eV wide at half its height in the cold, and 0.80 eV at 300 K. The two states' parabolas cross 6.3 eV up, which is the classical barrier to capture without light. Any error in DD-RSH-CAM's gap passes into these energies. This capture is at the level (+2/+1), 8.33 eV above the valence-band top and 5.19 eV below the conduction-band bottom. That isn't among the levels above, since the state at a charge of +2 misses being stable by 0.27 eV where it comes nearest. In that state, with one unpaired electron and 48% of the atoms' spin on one Si, it has 3 F at 1.70 to 1.94 Å, where F had 3 Y at 2.27 to 2.55 Å and 4 F at 2.56 to 2.76 Å (of which 3 Y are now 2.82 to 3.22 Å away and 2 F are now 2.99 to 3.90 Å away), and lies 1.4 Å off the site.", "At a charge of +3 at least one starting structure didn't settle, or moved atoms too far out for this cell, and is left out. At a charge of +5 the correction for the cell's size is 3.5 eV. It takes the charge as a point, and hasn't been tested here at so high a charge, so what rests on that state is less sure than usual. The search stops at a charge of −5, though the defect may have room for more electrons. So a level may be missing where the Fermi level is high."]}, "run_times": ["HSE06 single point, with a search for lower states, in our DFT code, 2 runs (96 atoms): 589 to 685 s each on 8 vCPUs (AMD EPYC).", "HSE06 relaxation, with a search for lower states, in our DFT code, 15 runs (96 atoms): 277 to 12,141 s each on 8 vCPUs (AMD EPYC, Intel Xeon).", "HSE06 band edges of the host in our DFT code (16 atoms): 16 s on 16 vCPUs (AMD EPYC).", "HSE06 relaxation of the host's own cell in our DFT code (16 atoms): 85 s on 8 vCPUs (AMD EPYC).", "HSE06 band edges of the host in our DFT code (16 atoms): 59 s on 8 vCPUs (AMD EPYC).", "DD-RSH-CAM single point, with a search for lower states, in our DFT code, 2 runs (96 atoms): 963 to 983 s each on 8 vCPUs (AMD EPYC).", "DD-RSH-CAM relaxation, with a search for lower states, in our DFT code, 16 runs (96 atoms): 832 to 13,234 s each on 8 vCPUs (AMD EPYC, Intel Xeon).", "DD-RSH-CAM band edges of the host in our DFT code (16 atoms): 34 s on 16 vCPUs (AMD EPYC).", "DD-RSH-CAM relaxation of the host's own cell in our DFT code (16 atoms): 115 s on 8 vCPUs (AMD EPYC).", "DD-RSH-CAM band edges of the host in our DFT code (16 atoms): 91 s on 8 vCPUs (AMD EPYC)."]}